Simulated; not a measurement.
{"formula": "LaNiSi3", "space_group": "Cmmm", "property": "Bader charges", "method": {"name": "r²SCAN, with Bader's analysis of the density", "program": "our DFT code", "known_error": "In our tests on over 100 crystals, our DFT code's and VASP's mean charges of an element differed by 0.01 e in the median, and by about 0.3 e at most, in perchlorates, where our DFT code's match a calculation with all the electrons."}, "notes": ["Sites are numbered by element in the order of the structure's list, and are given only where an element's atoms differ by 0.05 e or more.", "A Bader charge is not an oxidation state: in a salt it's usually smaller, and in an alloy it also counts how the atoms share the space.", "Our own script averages the atoms' charges, and gives any maximum of the density on a bond between two like atoms of a non-metal or metalloid to those atoms.", "Electrons between the atoms, as in an electride, count as an atom's unless the density has a maximum there."], "caution": "The crystal's structure or ground state is in some doubt; see the notes after the results.", "structure": {"cell": {"a": 4.04, "b": 21.477, "c": 4.121}, "sites": [["La", "4i", 0, 0.1673, 0], ["Ni", "4j", 0, 0.3937, 0.5], ["Si", "4i", 0, 0.4453, 0], ["Si", "4j", 0, 0.0548, 0.5], ["Si", "4j", 0, 0.2825, 0.5]], "relaxed_in": "r²SCAN", "starting_structure": "a calculated one from the Alexandria database"}, "values": {"mean_charges_e": {"La": 1.44, "Ni": -0.72, "Si": -0.24}, "charges_of_unlike_sites_e": {"Si1": -0.01, "Si2": 0.04, "Si3": -0.76}, "mean_basin_volumes_Å3": {"La": 20.2, "Ni": 14.6, "Si": 18.2}}, "ground_state": {"method": "r²SCAN", "program": "our DFT code", "energy_above_hull_meV_per_atom": 32, "magnetic_order": "none"}, "notes_on_the_results": {"notes": ["The remaining notes are on the crystal's structure and ground state.", "Another structure of this formula, one built by analogy with a form of LaCoSi₃, in space group I4mm, lies 30 meV per atom below the crystal."]}, "run_times": {"this_property": ["Our DFT code, r²SCAN single point with Bader charges (10 atoms, 560 k-points): 71 s on 4 vCPUs (Intel Xeon)."]}}